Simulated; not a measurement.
{"property": "adsorption energy", "adsorbate": "C2F4", "adsorbate_name": "tetrafluoroethylene", "adsorbate_formula": "C2F4", "surface": "α-cristobalite SiO₂(101) with 4.9 single silanols per nm²", "series": ["Adsorption of the fluorocarbons on α-cristobalite SiO₂(101) with 4.9 single silanols per nm², changing the carbon frame", "Adsorption of C2F4 on the metals, nitrides and oxides that meet in selective deposition, changing the surface"], "definition": "The energy of the slab with one adsorbate, less those of the relaxed clean slab and the free adsorbate, so that a negative one means binding. It has no zero-point, thermal or spin–orbit term.", "method": "Plane-wave PAW DFT, with a dipole correction and Gaussian smearing of 0.01 eV, extrapolated to none. r²SCAN+rVV10 relaxed the slabs at a cutoff of 570 eV with the Γ point. rev-vdW-DF2, RPBE-D3, HSE06-D3 and ωB97M-V are self-consistent single points on those structures, at 510 eV (570 for ωB97M-V). D3 is the dftd3 library's, with zero damping for RPBE and Becke–Johnson damping for HSE06. The free adsorbate is in a box, at Γ. The DFT code's cutoffs are the middle of a smooth edge, and its single points have its search for lower electronic states. The slab's runs have no spin, and that with the adsorbate was tested for a magnetic state.", "slab": "The slab was cut from the bulk crystal, with two sheets of tetrahedra. Its lowest layers are held at the bulk's places, and their cut bonds are capped with H. Its top was annealed with the learned potential PET-MAD-S 1.6, and r²SCAN+rVV10 then chose among several forms. Its cell has 64 O, 32 Si and 16 H, and one adsorbate on one side, which is 0.61 per nm².", "search": "The learned potential PET-MAD with D3 and another learned potential proposed poses from 208 starts and 48 further moves. DFT took a few steps in 12 trials, and went on to relax 5. The search was for the whole molecule, and didn't look for its reactions, whose products may lie much lower. Starts were put in contact, so a barrier may lie between the gas and a structure here.", "known_errors": "Against 14 measured energies of small molecules on hydroxylated silica, r²SCAN+rVV10 failed our check. It missed them by 0.51 eV on average (95% of their mean), mostly binding too strongly, and changes between like cases by 0.30 eV (326%). The other methods' errors in the energies were 83% in rev-vdW-DF2, 78% in RPBE-D3, 101% in HSE06-D3 and 93% in ωB97M-V. All but one of those cases set a powder against the best site of a small patch of glass, which has deep hollows and strained Si. They leave out additions across a Si–O bond, by a rule made after the first results. On quartz, the one crystal, r²SCAN+rVV10's error was 5%. None of those adsorbates had F. In 76 adsorptions of molecules on silicon and, less often, its oxide and nitride, mostly weak ones, the mean differences from our values corrected to CCSD(T) were 8% (0.05 eV) for r²SCAN+rVV10, 10% for rev-vdW-DF2, 12% for ωB97M-V, 15% for RPBE-D3 and 17% for HSE06-D3. In 70 random cases, two searches that were at least as thorough as this one differed by over 0.05 eV in five (by up to 1.2 eV, or about 50%), and in a sixth only one of them found a minimum with the molecule whole. So a lower structure is missed in a few per cent or more. In 25 cases, 1.3 to 2 times the area moved the energy by 0.02 eV on average (1%), and 0.19 at most. In 27 cases on nine crystalline faces, a slab half as thick again moved it by 0.01 eV on average (1%) and 0.08 at most, but on rutile TiO₂(110) the thickness moved it by up to 0.3 eV (12%).", "adsorption_energy_eV": {"r²SCAN+rVV10": -0.35, "rev-vdW-DF2": -0.25, "RPBE-D3": -0.19, "HSE06-D3": -0.26, "ωB97M-V": -0.33}, "agreement": "The 5 functionals agree on the sign. They span 0.16 eV, or 46% of r²SCAN+rVV10's value.", "lower_product_from_another_start": {"about": "So in r²SCAN+rVV10 the whole adsorbate is at best metastable. The barrier to this wasn't calculated and may be high, and other products may lie lower.", "binding": "It has become C2HF4O (with OH from the slab, bonded to the surface's Si). Within the slab 1 Si–O bond opened.", "energy_from_the_same_zero_eV": {"r²SCAN+rVV10": -0.84, "rev-vdW-DF2": -0.61, "RPBE-D3": -0.33, "HSE06-D3": -0.69, "ωB97M-V": -0.77}}, "in_r²SCAN+rVV10": {"geometry": {"about": "A bond here is a distance within 0.4 Å of the sum of two covalent radii, or 0.3 Å with H.", "binding": "No atom of it is within bonding distance of the surface. It accepts 1 hydrogen bond.", "hydrogen_bonds_ang": [{"surface O–H···F": 2.17}], "height_of_its_lowest_F_over_the_outermost_O_ang": 0.59, "its_most_changed_bonds_free_and_adsorbed_ang": {"C–F": [[1.316, 1.328], [1.316, 1.309], [1.316, 1.313], [1.316, 1.316]], "C–C": [[1.323, 1.322]]}, "largest_move_in_the_slab_but_for_H_ang": {"O": 0.13}, "shortest_distance_to_its_periodic_images_ang": 9.77}, "parts_of_the_energy_eV": {"straining_the_slab": 0.02, "straining_the_adsorbate": 0.0, "joining_the_two_in_those_shapes": -0.37}, "rVV10's_term_within_the_whole_eV": -0.2, "bader_charges_e": {"net_on_the_adsorbate's_atoms": -0.02, "at_its_closest_bonds_before_and_after": {"surface H (which had bonds to 1 O)": [0.62, 0.63], "adsorbate F (which had bonds to 1 C)": [-0.66, -0.67]}}, "dipole_of_the_free_adsorbate_debye": 0.0, "shift_of_the_vacuum_level_on_adsorption_eV": -0.08, "vibrations": {"about": "Harmonic and unscaled. The slab is fixed. Modes against the surface are rough, and those under 100 cm⁻¹ aren't listed.", "free_per_cm": [1897, 1325, 1320, 1185, 795, 556, 555, 510, 412, 398, 206, 202], "adsorbed_per_cm": [1902, 1325, 1314, 1174, 794, 557, 555, 510, 429, 399, 211, 209], "change_of_zero_point_energy_on_adsorption_eV": 0.02}, "other_relaxed_structures": [{"binding": "No atom of it is within bonding distance of the surface, and it has no ordinary hydrogen bond.", "energy_from_the_same_zero_eV": -0.35}], "structure": {"about": "In Å, from the slab's nearest atom, with z along the outward normal.", "cell_ang": [[12.857, 0.0, 0.0], [-2.052, 12.692, 0.0], [0.0, 0.0, 29.0]], "adsorbate": ["F 1.51 -0.92 1.26", "C 2.80 -0.69 1.47", "F 3.36 -1.58 2.25", "C 3.44 0.34 0.93", "F 4.72 0.58 1.11", "F 2.84 1.22 0.16"], "nearest_atoms_of_the_slab": ["H 0.00 0.00 0.00", "H 0.72 -2.92 -0.36", "O 3.13 -2.75 -0.48", "O 0.96 2.31 -1.76", "O 3.50 2.44 -2.46", "O -0.62 0.62 -0.39", "O 4.69 -0.94 -1.75", "O -0.18 -2.94 -0.71", "O 2.11 -1.09 -2.18", "H 3.41 -3.68 -0.41", "O 5.27 3.49 -0.75", "Si 2.03 3.06 -2.71", "H 6.16 3.43 -0.39", "Si 5.04 2.80 -2.21", "Si 3.43 -1.96 -1.87", "O 5.86 1.41 -2.31", "Si -0.29 1.29 -1.83"]}}, "orbital_levels_from_the_vacuum_eV": {"about": "A thin slab's edges differ from a thick crystal's, and may be those of either face. An empty level within 1.2 eV of the vacuum is left out.", "r²SCAN+rVV10": {"clean_slab_over_the_whole_zone": {"highest_filled": -8.31, "lowest_empty": -1.59}, "free_adsorbate": {"highest_filled": -6.4}, "with_the_adsorbate_on_the_mesh": {"highest_filled": -6.47, "lowest_empty": -1.51, "shares_of_those_on_the_adsorbate": [0.98, 0.05]}}, "HSE06": {"clean_slab_over_the_whole_zone": {"highest_filled": -9.17, "lowest_empty": -1.4}, "free_adsorbate": {"highest_filled": -7.24}, "with_the_adsorbate_on_the_mesh": {"highest_filled": -7.28, "lowest_empty": -1.31, "shares_of_those_on_the_adsorbate": [0.98, 0.08]}}}, "runs_below": "They are those on the slab with its adsorbate, and any that ran out of memory. The references' had like inputs, and are left out with their warnings. The first steps were stopped after six on purpose, which the DFT code can call a failure.", "run_times": ["relaxations with a learned potential, and not DFT (118 atoms): 18 s on one shared H100.", "search for poses with the learned potential PET-MAD-S 1.6.0 and D3 (118 atoms): 1,167 s on 16 vCPUs (AMD EPYC).", "r²SCAN+rVV10 first steps from several poses in the DFT code, 4 runs (118 atoms): 173 to 451 s each on 8 vCPUs (AMD EPYC).", "r²SCAN+rVV10 relaxation, 5 runs (118 atoms): 94 to 251 s each on 8 vCPUs (AMD EPYC).", "r²SCAN+rVV10 forces at displaced structures, for vibrations, in the DFT code (118 atoms): 1,280 s on 8 vCPUs (AMD EPYC).", "r²SCAN+rVV10 single point, 3 runs (118 atoms): 188 to 365 s each on 8 vCPUs (AMD EPYC, Intel Xeon).", "rev-vdW-DF2 and RPBE single points, 2 runs (118 atoms): 49 to 56 s each on 8 vCPUs (AMD EPYC).", "HSE06 single point, 2 runs (118 atoms): 15 to 21 s each on one H200.", "ωB97M-V single point, 2 runs (118 atoms): 23 s each on one H200."]}